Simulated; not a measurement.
{"formula": "Nb6GeSb", "space_group": "Pm-3", "property": "Bader charges", "method": {"name": "r²SCAN, with Bader's analysis of the density", "program": "our DFT code", "known_error": "In our tests on over 100 crystals, our DFT code's and VASP's mean charges of an element differed by 0.01 e in the median, and by about 0.3 e at most, in perchlorates, where our DFT code's match a calculation with all the electrons."}, "notes": ["A Bader charge is not an oxidation state: in a salt it's usually smaller, and in an alloy it also counts how the atoms share the space.", "Our own script averages the atoms' charges, and gives any maximum of the density on a bond between two like atoms of a non-metal or metalloid to those atoms.", "Electrons between the atoms, as in an electride, count as an atom's unless the density has a maximum there.", "The values leave out spin–orbit coupling."], "values": {"mean_charges_e": {"Nb": 0.38, "Ge": -1.13, "Sb": -1.18}, "mean_basin_volumes_Å3": {"Nb": 16.6, "Ge": 19.6, "Sb": 22.7}}, "structure": {"cell": {"a": 5.217}, "sites": [["Nb", "6f", 0.2469, 0, 0.5], ["Ge", "1a", 0, 0, 0], ["Sb", "1b", 0.5, 0.5, 0.5]], "relaxed_in": "r²SCAN", "starting_structure": "a calculated one, made by putting other elements into a structure from the Materials Project or the Crystallography Open Database and relaxing it with the learned potential PET-OMat"}, "ground_state": {"method": "r²SCAN", "program": "our DFT code", "energy_above_hull_meV_per_atom": 40, "magnetic_order": "none"}, "run_times": {"this_property": ["Our DFT code, r²SCAN single point with Bader charges (8 atoms, 686 k-points): 15 s on 4 vCPUs (AMD EPYC)."]}}